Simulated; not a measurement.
{"formula": "Mg6GaBi", "space_group": "Amm2", "property": "orbital make-up of the electronic states", "method": {"name": "r²SCAN, with Löwdin's projections of the states", "program": "our DFT code", "known_error": "In our tests on 61 crystals, our DFT code and VASP agreed within 0.05 eV on a centre and 1 point on a share nine times in ten, but another choice of orbitals often changes a share by 10 to 60% of itself, and typically moves a centre by 0.1 eV, or by 0.3 for an early metal's d and 0.7 for a metal's p."}, "notes": ["Our DFT code projects the states on free atoms' orbitals, made orthogonal by Löwdin's method, and our own script averages over energy, so counts and shares are approximate.", "A shell's centre is the mean energy of the middle 80% of its filled states, over all its element's atoms, and its marks are the means around their 10% and 90% points. Its count includes its share of the bonds, so a formally empty shell has one too.", "Energies are from the Fermi level, and states are counted down to −17 eV. A shell may have gaps between its marks, so its centre is a mean and needn't be a level. Weight in a distant band can pull a mark far out, and the centre too.", "Densities of states are of both spins, and are converged to about 5%, except beside narrow peaks and in dips. Those at the Fermi level are averaged over about 0.1 eV, so beside a steep edge they take in its tail.", "These states are calculated without spin–orbit coupling, which would split Bi 6p."], "caution": "Some of these results are doubtful; see the notes after them.", "structure": {"cell": {"a": 5.134, "b": 6.507, "c": 10.833}, "sites": [["Mg", "2a", 0, 0, 0], ["Mg", "2a", 0, 0, 0.4962], ["Mg", "4d", 0, 0.2354, 0.2478], ["Mg", "4e", 0.5, 0.2499, 0.5782], ["Ga", "2b", 0.5, 0, 0.332], ["Bi", "2b", 0.5, 0, 0.8279]], "relaxed_in": "r²SCAN", "starting_structure": "a calculated one from the Alexandria database"}, "values": {"filled_shells": {"Ga 4s": {"electrons_per_atom": 1.8, "centre_eV": -5.85, "lower_mark_eV": -7.7, "upper_mark_eV": -1.7}, "Ga 4p": {"electrons_per_atom": 3.1, "centre_eV": -2.81, "lower_mark_eV": -6.0, "upper_mark_eV": -0.7}, "Bi 6s": {"electrons_per_atom": 1.9, "centre_eV": -11.46, "lower_mark_eV": -12.0, "upper_mark_eV": -5.4}, "Bi 6p": {"electrons_per_atom": 4.3, "centre_eV": -3.48, "lower_mark_eV": -6.0, "upper_mark_eV": -1.1}}, "states_at_the_fermi_level_per_eV_per_atom": 0.3, "mean_states_per_eV_per_atom_in_ranges_from_the_fermi_level": {"−1.5 to 0 eV": 0.34, "−0.3 to 0 eV": 0.3, "0 to 0.3 eV": 0.42, "0 to 1.5 eV": 0.45}, "shares_at_the_fermi_level_percent": {"Ga 4p": 12, "Bi 6p": 7, "Ga 4s": 2, "Bi 6s": 1, "the rest": 77}, "states_at_the_fermi_level_per_eV_per_atom_of_its_element": {"Ga 4s": 0.05, "Ga 4p": 0.3, "Bi 6s": 0.03, "Bi 6p": 0.17}}, "ground_state": {"method": "r²SCAN", "program": "our DFT code", "energy_above_hull_meV_per_atom": 130, "magnetic_order": "none"}, "notes_on_the_results": {"notes": ["Within 1.5 eV of the Fermi level the density of states, per eV and atom and averaged over about 0.1 eV, is highest (0.52) at +1.30 eV. Within 1.5 eV of the Fermi level it is lowest (0.28) at −0.10 eV.", "The rest of the states lies in shells that aren't named, such as most elements' outer s, or in no orbital, as between the atoms. At the Fermi level it is so large that the named shells are a poor description. Most metals' empty p shells aren't projected on, so their neighbours' counts and shares take in part of that weight."]}, "run_times": {"this_property": ["Our DFT code, r²SCAN single point with density of states (8 atoms, 7×7×7 k-mesh, 1,872-point k-mesh for the density of states): 42 s on 16 vCPUs (AMD EPYC)."]}}